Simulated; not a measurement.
{"formula": "BaCdPoO", "space_group": "P6_3mc", "property": "Bader charges", "method": {"name": "r²SCAN+rVV10, with Bader's analysis of the density", "program": "our DFT code", "known_error": "In our tests on over 100 crystals, our DFT code's and VASP's mean charges of an element differed by 0.01 e in the median, and by about 0.3 e at most, in perchlorates, where our DFT code's match a calculation with all the electrons."}, "notes": ["A Bader charge is not an oxidation state: in a salt it's usually smaller, and in an alloy it also counts how the atoms share the space.", "Our own script averages the atoms' charges, and gives any maximum of the density on a bond between two like atoms of a non-metal or metalloid to those atoms.", "The values leave out spin–orbit coupling.", "The remaining notes are on the crystal's structure and ground state.", "Nearly all the compounds of Po from which the hull is built are copies of like elements' compounds, so a missing competing phase is likelier than usual.", "The ground state's two gaps alone don't show whether spin–orbit coupling has inverted the bands.", "Without spin–orbit coupling, the gap in r²SCAN+rVV10 of a compound of Pb, Bi or Po can be far wider than the real one, as it is in PbTe and Bi₂Te₃.", "With spin–orbit coupling a gap in r²SCAN+rVV10 is usually too narrow, unless the bands are inverted, so it needn't be nearer the real one than the gap without."], "values": {"mean_charges_e": {"Ba": 1.49, "Cd": 0.62, "Po": -0.76, "O": -1.35}, "mean_basin_volumes_Å3": {"Ba": 28.5, "Cd": 23.1, "Po": 45.0, "O": 19.5}}, "structure": {"cell": {"a": 4.485, "c": 13.328}, "sites": [["Ba", "2b", "1/3", "2/3", 0], ["Cd", "2a", 0, 0, 0.1988], ["Po", "2b", "1/3", "2/3", 0.2942], ["O", "2a", 0, 0, 0.0395]], "relaxed_in": "r²SCAN+rVV10", "starting_structure": "a guess, made by putting other elements into another crystal's structure, with its cell estimated from like compounds, by learned potentials and a fit to DFT's volumes"}, "ground_state": {"method": "r²SCAN+rVV10", "program": "our DFT code", "energy_above_hull_meV_per_atom": 0, "magnetic_order": "none"}, "run_times": {"this_property": ["Our DFT code, r²SCAN+rVV10 single point with Bader charges (8 atoms, 243 k-points): 45 s on 4 vCPUs (Intel Xeon)."]}}